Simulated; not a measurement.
{"formula": "Ni2GaAl4", "space_group": "R-3m", "property": "electric field gradients and quadrupole couplings", "method": {"name": "r²SCAN", "program": "our DFT code", "known_error": "In our tests on 74 crystals, 83 quadrupole couplings of various elements lay typically 10% from the measured ones, and within 25% four times in five, though small ones can be far off."}, "notes": ["The gradients are for atoms at rest. Vzz is the tensor's principal value of largest size. A coupling is the size of eQVzz/h, for the isotope's tabulated quadrupole moment Q (Stone, IAEA, INDC(NDS)-0833, 2021). A site's number counts its element's sites in the structure's order.", "The gradient at Ni is less sure than the known error says. In our repeats of gradients over 0.3 × 10²¹ V/m² that passed our other checks, our DFT code's and VASP's sizes differed by over a quarter at 17 of 48 sites of Ni and 12 of 44 of Ir, against 4% of all others."], "caution": "Some of these results are doubtful; see the notes after them.", "values": {"sites": {"Ni": {"Vzz_1e21_V_per_m2": -1.43, "asymmetry": 0.0, "isotope": "61Ni", "quadrupole_coupling_size_MHz": 5.61, "highest_NQR_line_MHz": 2.8}, "Ga": {"Vzz_1e21_V_per_m2": -15.5, "asymmetry": 0.0, "isotope": "69Ga", "quadrupole_coupling_size_MHz": 64.2, "highest_NQR_line_MHz": 32.1}, "Al1": {"Vzz_1e21_V_per_m2": -0.55, "asymmetry": 0.0, "Vzz_axis": "along c (towards a neighbouring Ni)", "isotope": "27Al", "quadrupole_coupling_size_MHz": 1.94, "highest_NQR_line_MHz": 0.583}, "Al2": {"Vzz_1e21_V_per_m2": 2.72, "asymmetry": 0.0, "Vzz_axis": "along c", "isotope": "27Al", "quadrupole_coupling_size_MHz": 9.66, "highest_NQR_line_MHz": 2.9}}}, "structure": {"cell": {"a": 3.951, "c": 24.322}, "sites": [["Ni", "6c", 0, 0, 0.0968], ["Ga", "3a", 0, 0, 0], ["Al", "6c", 0, 0, 0.1979], ["Al", "6c", 0, 0, 0.4006]], "relaxed_in": "r²SCAN", "starting_structure": "a calculated one from the Alexandria database"}, "ground_state": {"method": "r²SCAN", "program": "our DFT code", "energy_above_hull_meV_per_atom": 102, "magnetic_order": "none"}, "notes_on_the_results": {"notes": ["By Löwdin's projections, Al1's p orbital along the axis of Vzz holds 0.75 electrons, and the two across it 0.72 each on average; Al2's p orbital along the axis of Vzz holds 0.61 electrons, and the two across it 0.72 each on average. These counts move charge from anions to cations, so they compare only between sites with like neighbours, and to about 0.03 electron. In our tests an imbalance of under 0.2 electron followed the gradient poorly.", "At Ni and Ga, a coarser mesh of k-points may change the gradient by up to a quarter, or by 0.04 × 10²¹ V/m² where it is small."]}, "run_times": {"this_property": ["Our DFT code, r²SCAN single point with electric field gradients (7 atoms, 4,624 k-points): 13 s on 16 vCPUs (AMD EPYC).", "Our DFT code, r²SCAN single point with electric field gradients (7 atoms, 2,048 k-points): 29 s on 4 vCPUs (Intel Xeon).", "Our DFT code, r²SCAN single point (7 atoms, 800 k-points): 21 s on 4 vCPUs (Intel Xeon).", "Together these used 6.8 vCPU-minutes."]}}